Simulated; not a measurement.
{"series": "Selective deposition: SiH₄ [silane], with no inhibitor, on two surfaces. The first is bare Si(100), with buckled dimers (p(2×2)), and the second is each member in turn", "what_changes": "the second surface", "about": "These values are gathered from the members' own records, and the series may have further members that aren't given here. A pair of members is compared in the methods that have both. The methods disagree on it if two put it in opposite orders, each by more than any stated margin, and it's otherwise too close to tell if one is within that margin. Signs are counted likewise. A percentage is null where the mean size is within the margin. Agreement between methods doesn't show that they're right.", "quantities": [{"quantity": "log₁₀ of the precursor's uptake on the first surface over that on the second, at 250 °C", "methods_and_checks": ["Plane-wave PAW DFT, on periodic slabs. Learned potentials quenched any glass and proposed the poses and paths, and r²SCAN+rVV10 refined the lowest, so it gives the structures, bond lengths and charges. The other functionals' energies are single points on those structures, with hybrids only where the slab has a gap. A lower pose or path may exist, and only a few sorts of first reaction were searched. Rates are by transition-state theory, with the precursor at 10 Pa, and some vibrations only estimated. They can't exceed the collisions, so methods that reach that limit agree whatever their barriers. The precursor's uptake is how often an empty site gains it for at least a second. Where the bound molecule stays that long, every collision is assumed to count, less any that a calculated saddle before that state turns back. Otherwise it's the collisions times the chance of its likeliest reaction that leaves its central atom there. It has a range where a product can fall back or carry that atom off, or where the whole molecule, if it ignored its neighbours, would fill most sites but leaves within a second, as the further step that uses that state up takes a second or no time. Where r²SCAN+rVV10 has a by-product leave within that second, its calculated exit is the further step, and gives no range. A method that gives a member such a range has no value for it, so the tallies leave it out, and can overstate the agreement. An H that splits off on a metal is assumed not to return. rev-vdW-DF2 and optB88-vdW are close kin, so their agreement shows little. A star marks what is bound to the surface, and ·H a molecule or ligand that has taken up a hydrogen. This method's transition states missed our check against measurements: r²SCAN+rVV10 put 18 of 19, mostly of small molecules on silicon and metals, lower against the gas than experiments do, and was off by 0.38 eV on average (76% of their mean size, or 3.7 decades in a rate at 250 °C), and rev-vdW-DF2 by 0.30 eV (59%). A second check judged r²SCAN+rVV10's mean errors by pass marks that we fixed beforehand. Its measurements are mostly of small molecules, and its desorptions mostly of weakly bound ones, near 200 K. The 55 free-energy barriers to desorption from metals were 22% off, mostly too high, which passes, but is no better than guessing one value for all (rev-vdW-DF2 was 30% off, mostly too low, and misses). Without Au and Ag r²SCAN+rVV10's error is 32%, which would miss. The 31 on bare oxides and graphite were 18% off, which passes (rev-vdW-DF2 was 29% off, and misses). The 20 prefactors of desorption were 1.5 decades off, mostly too high, which only just passes, but is no better than guessing one value for all. The 16 free-energy barriers to a first reaction on metals were 26% off, mostly too low, which misses (rev-vdW-DF2 was 26% off, mostly too low, and misses). The 14 free-energy barriers to a layer's decomposition on metals were 51% off, mostly too high, which misses, and is no better than guessing one value for all (rev-vdW-DF2 was 50% off, and misses). The worst was four times too high, in a perfect layer that left its fragments no free site, and 3 more layers gave no value. The 10 chances that a precursor reacts at a collision were 4.2 decades off, too high in 8, which misses, and is no better than guessing one value for all (rev-vdW-DF2 was 4.0 decades off, too high in 8, and misses). About half of those references are our estimates from the dose that saturates a face, whereas the calculation is for its best site. The 12 chances that H₂ or CH₄ reacts at a collision with a metal were 1.6 decades off, too high in 12, which passes (rev-vdW-DF2 was 1.0 decades off, too high in 10, and passes). The 43 full layers' densities were 27% off, which misses. On metals the outcome was right for 42 of 43 molecules that react on heating, and 18 of 27 that leave whole, which misses. Another 5 of its slowest cases hadn't ended. No rate was checked for a precursor of Mo, Ru or Hf, on a native oxide, or for any precursor on a layer. Such calculations failed our test of whether they predict a measured selectivity. A kinetic rule, which we fixed beforehand, turned their energies into a call of growth on one surface, on the other, or with no selectivity. It was right for 22 of 50 published cases (44%), where always saying “no selectivity” is right for 25. Of the 25 selective cases it got 6 and had 3 backwards, and it called 9 of the other 25 selective. Where all the functionals agreed it was right for 19 of 38. On 24 further cases it got 11, as does that same guess. This tests the slabs, the energies and that rule together, and says nothing of any one energy's accuracy. The simpler comparisons of rates that are given here weren't tested themselves, and neither they nor the methods' agreement should be read as a forecast of whether or where a film grows. Each surface is one small, ideal patch, which is taken to stay as it is. A rate is that of the most reactive site that was found, however scarce, so a face with few such sites can seem as reactive as one with many. Steps, grain boundaries, dirt, later reactions, the precursor's decomposition in the gas and the growth of nuclei are left out, so a ratio of first steps' rates isn't a film's selectivity."], "members": [{"member": "amorphous Al₂O₃ with 7.2 OH per nm²", "note": "By r²SCAN+rVV10, on bare Si the precursor is taken up by reacting (SiH₄ → SiH₃* + H* (one of its paths)), at about 10^3 s⁻¹. On Al₂O₃ the precursor is taken up by reacting (O–H* + SiH₄ → O–SiH₃* + H₂), at very roughly 10^-2 s⁻¹. On Al₂O₃ the top is approximate, so the rate is rough. On Al₂O₃ part of that reaction's way has no calculated top, so the rate may be too high. Its calculated uptake is at least tenfold faster on bare Si by all 4 methods. Its binding on bare Si has these doubts. Scissions were searched for within a row of dimers. One across the trough between two rows is given only if a pose fell that way, and its top might be lower, as one molecule's was by 0.25 eV. Its binding on Al₂O₃ has these doubts. One of the face's protons moved to, or well towards, another atom under the bound molecule. The binding includes that, and no barrier to it was searched for. Its reaction on Al₂O₃ has these doubts. Its saddle is DFT's version of a proposed path's top, and wasn't joined to the reactants and the product, so a higher one may lie on the way. ", "r²SCAN+rVV10": 4.8, "rev-vdW-DF2": 4.5, "optB88-vdW": 4.2, "HSE06-D3(BJ)": 5.8}, {"member": "amorphous HfO₂ with 6.7 OH per nm²", "note": "By r²SCAN+rVV10, on bare Si the precursor is taken up by reacting (SiH₄ → SiH₃* + H* (one of its paths)), at about 10^3 s⁻¹. On HfO₂ the precursor is taken up by reacting (O–H* + SiH₄ → O–SiH₃* + H₂), at about 10^-3 s⁻¹. Its calculated uptake is at least tenfold faster on bare Si by all 4 methods. Its binding on bare Si has these doubts. Scissions were searched for within a row of dimers. One across the trough between two rows is given only if a pose fell that way, and its top might be lower, as one molecule's was by 0.25 eV.", "r²SCAN+rVV10": 5.8, "rev-vdW-DF2": 5.4, "optB88-vdW": 4.5, "HSE06-D3(BJ)": 6.3}, {"member": "amorphous SiO₂ with 4.1 OH per nm²", "note": "By r²SCAN+rVV10, on bare Si the precursor is taken up by reacting (SiH₄ → SiH₃* + H* (one of its paths)), at about 10^3 s⁻¹. On SiO₂ the precursor is taken up by reacting (O–H* + SiH₄ → O–SiH₃* + H₂), at about 10^-10 s⁻¹. Its calculated uptake is at least tenfold faster on bare Si by all 4 methods. Its binding on bare Si has these doubts. Scissions were searched for within a row of dimers. One across the trough between two rows is given only if a pose fell that way, and its top might be lower, as one molecule's was by 0.25 eV.", "r²SCAN+rVV10": 12.6, "rev-vdW-DF2": 11.4, "optB88-vdW": 10.8, "HSE06-D3(BJ)": 13.7}, {"member": "amorphous Si₂N₂O with 1.7 NH₂, 3.4 OH and 3.4 NH per nm²", "note": "By r²SCAN+rVV10, on bare Si the precursor is taken up by reacting (SiH₄ → SiH₃* + H* (one of its paths)), at about 10^3 s⁻¹. On Si₂N₂O the precursor is taken up by reacting (O–H* + SiH₄ → O–SiH₃* + H₂), at about 10^-9 s⁻¹. Its calculated uptake is at least tenfold faster on bare Si by all 4 methods. Its binding on bare Si has these doubts. Scissions were searched for within a row of dimers. One across the trough between two rows is given only if a pose fell that way, and its top might be lower, as one molecule's was by 0.25 eV.", "r²SCAN+rVV10": 11.6, "rev-vdW-DF2": 10.6, "optB88-vdW": 10.2, "HSE06-D3(BJ)": 11.7}, {"member": "amorphous Si₃N₄ with 4.3 NH₂ and 4.3 NH per nm²", "note": "By r²SCAN+rVV10, on bare Si the precursor is taken up by reacting (SiH₄ → SiH₃* + H* (one of its paths)), at about 10^3 s⁻¹. On Si₃N₄ the precursor is taken up by reacting (N–H* + SiH₄ → N–SiH₃* + H₂), at under 10^-10 s⁻¹. On Si₃N₄ that reaction may have an easier way than the one that is given, so the rate may be too low. Its calculated uptake is at least tenfold faster on bare Si by all 4 methods. Its binding on bare Si has these doubts. Scissions were searched for within a row of dimers. One across the trough between two rows is given only if a pose fell that way, and its top might be lower, as one molecule's was by 0.25 eV. Its reaction on Si₃N₄ has these doubts. Its saddle is very loose, or another motion's.", "r²SCAN+rVV10": 13.5, "rev-vdW-DF2": 12.4, "optB88-vdW": 12.1, "HSE06-D3(BJ)": 13.0}, {"member": "dried amorphous SiO₂, with strained, exposed Si and 1.4 free OH per nm²", "note": "By r²SCAN+rVV10, on bare Si the precursor is taken up by reacting (SiH₄ → SiH₃* + H* (one of its paths)), at about 10^3 s⁻¹. On dried SiO₂ the precursor is taken up by reacting (SiH₄ → SiH₃* + H*, opening one of the face's Si–O bonds), at about 10^0 s⁻¹. Its calculated uptake is at least tenfold faster on bare Si by all 4 methods. It's over 1 s⁻¹ on both by r²SCAN+rVV10, optB88-vdW and HSE06-D3(BJ). Its binding on bare Si has these doubts. Scissions were searched for within a row of dimers. One across the trough between two rows is given only if a pose fell that way, and its top might be lower, as one molecule's was by 0.25 eV.", "r²SCAN+rVV10": 3.0, "rev-vdW-DF2": 2.3, "optB88-vdW": 1.6, "HSE06-D3(BJ)": 2.9}, {"member": "methylated amorphous SiO₂ (a model of SiOCH), with 2.8 Si–CH₃ and 1.4 OH per nm²", "note": "By r²SCAN+rVV10, on bare Si the precursor is taken up by reacting (SiH₄ → SiH₃* + H* (one of its paths)), at about 10^3 s⁻¹. On SiOCH the precursor is taken up by reacting (O–H* + SiH₄ → O–SiH₃* + H₂), at under 10^-10 s⁻¹. Its calculated uptake is at least tenfold faster on bare Si by all 4 methods. Its binding on bare Si has these doubts. Scissions were searched for within a row of dimers. One across the trough between two rows is given only if a pose fell that way, and its top might be lower, as one molecule's was by 0.25 eV.", "r²SCAN+rVV10": 13.7, "rev-vdW-DF2": 12.8, "optB88-vdW": 12.3, "HSE06-D3(BJ)": 14.2}], "agreement": {"margin": 1.0, "all methods": {"on_each_member's_sign": {"agree": 7, "disagree": 0}, "on_each_pair's_order": {"agree": 16, "disagree": 0, "too_close_to_tell": 5}}, "rev-vdW-DF2 against r²SCAN+rVV10": {"on_each_member's_sign": {"agree": 7, "disagree": 0}, "on_each_pair's_order": {"agree": 17, "disagree": 0, "too_close_to_tell": 4}, "mean_difference": -0.8, "mean_absolute_difference_as_percent_of_the_mean_size": 8.6, "mean_absolute_difference_in_changes_between_members_as_percent_of_their_mean_size": 7.8}, "optB88-vdW against r²SCAN+rVV10": {"on_each_member's_sign": {"agree": 7, "disagree": 0}, "on_each_pair's_order": {"agree": 17, "disagree": 0, "too_close_to_tell": 4}, "mean_difference": -1.33, "mean_absolute_difference_as_percent_of_the_mean_size": 14.3, "mean_absolute_difference_in_changes_between_members_as_percent_of_their_mean_size": 6.7}, "HSE06-D3(BJ) against r²SCAN+rVV10": {"on_each_member's_sign": {"agree": 7, "disagree": 0}, "on_each_pair's_order": {"agree": 16, "disagree": 0, "too_close_to_tell": 5}, "mean_difference": 0.371, "mean_absolute_difference_as_percent_of_the_mean_size": 5.8, "mean_absolute_difference_in_changes_between_members_as_percent_of_their_mean_size": 13.1}}}, {"quantity": "the precursor's binding energy on the first clean surface less that on the second, in eV, which is negative where the first binds it more strongly", "methods_and_checks": ["Plane-wave PAW DFT, on periodic slabs. Learned potentials quenched any glass and proposed the poses and paths, and r²SCAN+rVV10 refined the lowest, so it gives the structures, bond lengths and charges. The other functionals' energies are single points on those structures, with hybrids only where the slab has a gap. A lower pose or path may exist, and only a few sorts of first reaction were searched. This method's transition states missed our check against measurements: r²SCAN+rVV10 put 18 of 19, mostly of small molecules on silicon and metals, lower against the gas than experiments do, and was off by 0.38 eV on average (76% of their mean size, or 3.7 decades in a rate at 250 °C), and rev-vdW-DF2 by 0.30 eV (59%). A second check judged r²SCAN+rVV10's mean errors by pass marks that we fixed beforehand. Its measurements are mostly of small molecules, and its desorptions mostly of weakly bound ones, near 200 K. The 55 free-energy barriers to desorption from metals were 22% off, mostly too high, which passes, but is no better than guessing one value for all (rev-vdW-DF2 was 30% off, mostly too low, and misses). Without Au and Ag r²SCAN+rVV10's error is 32%, which would miss. The 31 on bare oxides and graphite were 18% off, which passes (rev-vdW-DF2 was 29% off, and misses). The 20 prefactors of desorption were 1.5 decades off, mostly too high, which only just passes, but is no better than guessing one value for all. The 16 free-energy barriers to a first reaction on metals were 26% off, mostly too low, which misses (rev-vdW-DF2 was 26% off, mostly too low, and misses). The 14 free-energy barriers to a layer's decomposition on metals were 51% off, mostly too high, which misses, and is no better than guessing one value for all (rev-vdW-DF2 was 50% off, and misses). The worst was four times too high, in a perfect layer that left its fragments no free site, and 3 more layers gave no value. The 10 chances that a precursor reacts at a collision were 4.2 decades off, too high in 8, which misses, and is no better than guessing one value for all (rev-vdW-DF2 was 4.0 decades off, too high in 8, and misses). About half of those references are our estimates from the dose that saturates a face, whereas the calculation is for its best site. The 12 chances that H₂ or CH₄ reacts at a collision with a metal were 1.6 decades off, too high in 12, which passes (rev-vdW-DF2 was 1.0 decades off, too high in 10, and passes). The 43 full layers' densities were 27% off, which misses. On metals the outcome was right for 42 of 43 molecules that react on heating, and 18 of 27 that leave whole, which misses. Another 5 of its slowest cases hadn't ended. No rate was checked for a precursor of Mo, Ru or Hf, on a native oxide, or for any precursor on a layer. These are calculated steps on ideal slabs, and no forecast of whether or where a film grows, even where the methods agree. A rule that we built on such steps called 22 of 50 published cases of selective deposition rightly (44%), where always saying “no selectivity” gets 25."], "members": [{"member": "amorphous Al₂O₃ with 7.2 OH per nm²", "note": "Its binding on bare Si has these doubts. Scissions were searched for within a row of dimers. One across the trough between two rows is given only if a pose fell that way, and its top might be lower, as one molecule's was by 0.25 eV. Its binding on Al₂O₃ has these doubts. One of the face's protons moved to, or well towards, another atom under the bound molecule. The binding includes that, and no barrier to it was searched for.", "r²SCAN+rVV10": 0.02, "rev-vdW-DF2": -0.02, "optB88-vdW": 0.06, "HSE06-D3(BJ)": -0.04}, {"member": "amorphous HfO₂ with 6.7 OH per nm²", "note": "Its binding on bare Si has these doubts. Scissions were searched for within a row of dimers. One across the trough between two rows is given only if a pose fell that way, and its top might be lower, as one molecule's was by 0.25 eV.", "r²SCAN+rVV10": -0.03, "rev-vdW-DF2": -0.06, "optB88-vdW": 0.01, "HSE06-D3(BJ)": -0.06}, {"member": "amorphous SiO₂ with 4.1 OH per nm²", "note": "Its binding on bare Si has these doubts. Scissions were searched for within a row of dimers. One across the trough between two rows is given only if a pose fell that way, and its top might be lower, as one molecule's was by 0.25 eV.", "r²SCAN+rVV10": -0.11, "rev-vdW-DF2": -0.07, "optB88-vdW": 0.02, "HSE06-D3(BJ)": -0.16}, {"member": "amorphous Si₂N₂O with 1.7 NH₂, 3.4 OH and 3.4 NH per nm²", "note": "Its binding on bare Si has these doubts. Scissions were searched for within a row of dimers. One across the trough between two rows is given only if a pose fell that way, and its top might be lower, as one molecule's was by 0.25 eV.", "r²SCAN+rVV10": -0.13, "rev-vdW-DF2": -0.13, "optB88-vdW": -0.07, "HSE06-D3(BJ)": -0.22}, {"member": "amorphous Si₃N₄ with 4.3 NH₂ and 4.3 NH per nm²", "note": "Its binding on bare Si has these doubts. Scissions were searched for within a row of dimers. One across the trough between two rows is given only if a pose fell that way, and its top might be lower, as one molecule's was by 0.25 eV.", "r²SCAN+rVV10": -0.06, "rev-vdW-DF2": -0.04, "optB88-vdW": 0.02, "HSE06-D3(BJ)": -0.08}, {"member": "dried amorphous SiO₂, with strained, exposed Si and 1.4 free OH per nm²", "note": "Its binding on bare Si has these doubts. Scissions were searched for within a row of dimers. One across the trough between two rows is given only if a pose fell that way, and its top might be lower, as one molecule's was by 0.25 eV.", "r²SCAN+rVV10": -0.13, "rev-vdW-DF2": -0.08, "optB88-vdW": 0.01, "HSE06-D3(BJ)": -0.16}, {"member": "methylated amorphous SiO₂ (a model of SiOCH), with 2.8 Si–CH₃ and 1.4 OH per nm²", "note": "Its binding on bare Si has these doubts. Scissions were searched for within a row of dimers. One across the trough between two rows is given only if a pose fell that way, and its top might be lower, as one molecule's was by 0.25 eV.", "r²SCAN+rVV10": -0.16, "rev-vdW-DF2": -0.09, "optB88-vdW": 0.0, "HSE06-D3(BJ)": -0.17}], "agreement": {"margin": 0.05, "all methods": {"on_each_member's_sign": {"agree": 1, "disagree": 0, "too_close_to_tell": 6}, "on_each_pair's_order": {"agree": 4, "disagree": 0, "too_close_to_tell": 17}}, "rev-vdW-DF2 against r²SCAN+rVV10": {"on_each_member's_sign": {"agree": 4, "disagree": 0, "too_close_to_tell": 3}, "on_each_pair's_order": {"agree": 5, "disagree": 0, "too_close_to_tell": 16}, "mean_difference": 0.0157, "mean_absolute_difference_as_percent_of_the_mean_size": 39.1, "mean_absolute_difference_in_changes_between_members_as_percent_of_their_mean_size": 65.4}, "optB88-vdW against r²SCAN+rVV10": {"on_each_member's_sign": {"agree": 1, "disagree": 0, "too_close_to_tell": 6}, "on_each_pair's_order": {"agree": 4, "disagree": 0, "too_close_to_tell": 17}, "mean_difference": 0.0929, "mean_absolute_difference_as_percent_of_the_mean_size": 101.6, "mean_absolute_difference_in_changes_between_members_as_percent_of_their_mean_size": 77.8}, "HSE06-D3(BJ) against r²SCAN+rVV10": {"on_each_member's_sign": {"agree": 5, "disagree": 0, "too_close_to_tell": 2}, "on_each_pair's_order": {"agree": 11, "disagree": 0, "too_close_to_tell": 10}, "mean_difference": -0.0414, "mean_absolute_difference_as_percent_of_the_mean_size": 45.3, "mean_absolute_difference_in_changes_between_members_as_percent_of_their_mean_size": 42.0}}}]}